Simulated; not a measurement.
{"formula": "KF", "space_group": "Fm-3m", "property": "the gap's shift by zero-point motion and by warming, and its slope", "method": {"name": "the gap with temperature, starting from the crystal as relaxed in r²SCAN", "program": "VASP 6.6.1; our DFT code; the learned potential PET-OMAD; the learned potential PET-MAD", "settings": {"functional": "r2SCAN"}, "run_in": "r²SCAN", "by_quantity": ["band gap: r²SCAN's gap plus its shift to 300 K, by r²SCAN's harmonic phonons, and in part a learned potential's expansion of a structure that it relaxed and DFT didn't", "slope of the gap with temperature, zero-point shift of the gap: r²SCAN's harmonic phonons, and in part a learned potential's expansion of a structure that it relaxed and DFT didn't"], "in_general": "Second-order perturbation theory (Allen, Heine and Cardona, non-adiabatic) shifts the ground state's band edges by PBEsol's or r²SCAN's harmonic phonons, corrected for long polar waves. Thermal expansion comes from a learned potential, which relaxes the crystal itself, and its effect from the ground state's method. Anharmonicity, spin–orbit coupling and excitons are omitted. PBE's zero-point shifts mostly lie within 25% of measured ones (Miglio and others, 2020), and slopes are usually too gentle. A run that names no functional takes r²SCAN where the tool allows that for the crystal, and otherwise PBEsol. In our tests on 15 crystals, r²SCAN's zero-point shifts were 40% over measured ones at the median. PBEsol's shifts are ABINIT's or Quantum ESPRESSO 7.5's, with our own pseudopotentials. r²SCAN's are VASP's, from displaced supercells. Our scripts join the sums and work out α, the expansion, supercells' force constants and, outside ABINIT, the longest waves."}, "caution": "Some of these results are doubtful; see the notes after them.", "values": {"zero-point_shift_of_the_gap_with_r²SCAN's_phonons_in_meV": -774, "shift_of_the_gap_at_300_K_from_the_static_crystal's_with_r²SCAN's_phonons_in_meV": -1220, "change_of_the_gap_with_temperature_near_300_K_with_r²SCAN's_phonons_in_meV/K": -2.357, "change_of_the_gap_with_temperature_near_300_K_at_a_fixed_lattice_with_r²SCAN's_phonons_in_meV/K": -1.781, "zero-point_shift_of_the_gap_at_a_fixed_lattice_with_r²SCAN's_phonons_in_meV": -700, "shift_of_the_gap_at_300_K_at_a_fixed_lattice_with_r²SCAN's_phonons_in_meV": -1019, "band_gap_at_300_K_with_r²SCAN's_phonons_in_eV": 5.69, "Fröhlich_coupling_α_of_the_more_strongly_coupled_carrier_with_r²SCAN's_phonons": 15.2}, "structure": {"cell": {"a": 5.318}, "sites": [["K", "4a", 0, 0, 0], ["F", "4b", 0.5, 0.5, 0.5]], "relaxed_in": "r²SCAN", "starting_structure": "a measured one from the Crystallography Open Database"}, "notes_on_the_results": {"notes": ["The gap with temperature, by the non-adiabatic theory of Allen, Heine and Cardona in VASP, with r²SCAN's electrons and harmonic phonons in the ground state's own cell. Between the ground state's band edges this calculation has a gap of 6.93 eV.", "At a fixed lattice, zero-point motion moves the valence edge (at Γ) by +499 meV and the conduction edge (at Γ) by −202, and so the gap by −700. At 300 K these are +719, −300 and −1019 meV.", "For comparison, the long-range field of polar phonons alone would bind a hole by 608 meV (α = 15, with ⟨√m⟩² = 6.1 electron masses), and an electron by 183 meV (α = 4.6, with ⟨√m⟩² = 0.55 electron masses). That is Fröhlich's αħω, with ε∞ = 1.9, ε₀ = 5.5 and a mean polar phonon of 40 meV. The Born charges and ε∞ are by perturbation theory in our DFT code, with r²SCAN.", "The phonons' mean energy is 20 meV. The atoms' root mean square displacements along one axis at 0 and 300 K are, in pm: F 7.3 and 13.8; K 6.0 and 12.8.", "The thermal expansion is by the quasi-harmonic approximation to first order, in the learned potential PET-OMAD, on a structure that the potential relaxed and DFT didn't. Put on the ground state's own cell, it changes the volume by +1.37% at 0 K and +3.86% at 300 K. In r²SCAN that moves the gap by −73 and −201 meV, with a slope of −0.577 meV/K near 300 K. A second learned potential, PET-MAD, gives its own expansion, likewise of a structure that it relaxed, by which the gap in r²SCAN moves by −62 and −151 meV, with a slope of −0.424 meV/K. Such potentials' expansions are typically 10 to 20% off measurement.", "In all, the gap lies −774 meV from the static crystal's at 0 K, and −1220 meV at 300 K. Near 300 K it changes by −2.357 meV/K: −1.781 by vibrations and −0.577 by expansion. With r²SCAN's static gap of 6.91 eV, that leaves 5.69 eV at 300 K.", "The phonons were calculated in one supercell, of 54 atoms and with one wave vector for its electrons, and interpolated to a mesh of 30×30×30, with a correction for longer polar waves. Halving that mesh moves the shifts at 0 and 300 K by 15 and 13 meV, and the slope by 0.02 meV/K. Another valley lies close to the valence edge, and may shift differently. A hole couples so strongly that it may well trap itself, which this theory leaves out. The sum's broadening, of 20 meV, makes the polar phonons' part of the slope a tenth or two too steep."], "on_the_method": {"caveats": ["Another valley lies close to the valence edge, and may shift differently. A hole couples so strongly that it may well trap itself, which this theory leaves out.", "A second learned potential, PET-MAD, gives its own expansion, likewise of a structure that it relaxed, by which the gap in r²SCAN moves by −62 and −151 meV, with a slope of −0.424 meV/K. Such potentials' expansions are typically 10 to 20% off measurement."]}}, "run_times": {"this_calculation": ["Our DFT code, r²SCAN single point, 8 runs (2 atoms): from 1 s (6×6×6 k-mesh) to 3 s (1,024 k-points) on 4 vCPUs (Intel Xeon), summing to 12 s.", "Our DFT code, r²SCAN DFPT permittivity and Born charges with their ground state (2 atoms, 6×6×6 k-mesh): 3 s on 4 vCPUs (Intel Xeon).", "The learned potential PET-OMAD, relaxation, and quasi-harmonic phonons in supercells (2-atom unit cell): 29 s on 4 vCPUs (AMD EPYC).", "Our DFT code, r²SCAN single point with band energies, 10 runs (2 atoms, 6×6×6 k-mesh): from 1 s (bands at 29 k-points) to 2 s (bands at 9 k-points) on 4 vCPUs (Intel Xeon), summing to 13 s.", "The learned potential PET-MAD, relaxation, and quasi-harmonic phonons in supercells (2-atom unit cell): 35 s on 4 vCPUs (AMD EPYC)."]}}